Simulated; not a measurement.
{"formula": "Y3GaSe2", "space_group": "Immm", "property": "relaxed structure and formation energy", "method": {"name": "r²SCAN", "program": "dft", "known_error": "On compounds other than oxides and halides in our tests, it missed measured formation enthalpies by 0.06 eV per atom and volumes by 1.6% on average. Its competing phases and elements may have used any of our builds. Put on one zero, their energies agreed within 0.13 meV per atom in nine of ten, but about one magnetic run in fifty ended in another state."}, "notes": ["A learned potential took the relaxation's first steps, and DFT finished it. No distortion of lower symmetry was looked for, except any that an order of spins or orbitals brings, so the crystal may be unstable against one.", "The hull is built from a list of measured and predicted phases of these elements, in the same method. Most of those were relaxed by a learned potential and then loosely by DFT, which in a few left the potential's cell as it was.", "In our tests the cohesive energies of 22 transition metals missed by 0.4 eV per atom on average, and a compound carries its elements' errors in proportion.", "The states at the Fermi level are averaged over about 0.1 eV.", "A label such as Y1 counts that element's sites, in the structure's order.", "The formation energy is relative to hcp Y (ferromagnetic in r²SCAN, unlike the real metal; the moments lower that metal by about 40 meV per Y atom), α-Ga and trigonal Se.", "Our list of phases has no other structure of this formula, so none was compared."], "values": {"formation_energy_eV_per_atom": -1.655, "energy_above_hull_meV_per_atom": 2, "cohesive_energy_eV_per_atom": 5.03, "band_gap_eV": 0.0, "states_at_fermi_level_per_eV_per_atom": 0.19, "unenhanced_sommerfeld_coefficient_mJ_per_K2_per_mol_of_atoms": 0.46, "density_g_per_cm3": 5.55, "volume_Å3_per_atom": 24.66, "magnetic_order": "none", "dimensions_of_bonding": 3, "is_polar": false, "nearest_neighbours_Å": {"Y–Ga": 2.88, "Y–Se": 2.91}, "neighbours": {"Y1": "2 Ga at 2.91 Å and 4 Se at 2.94 Å", "Y2": "2 Ga at 2.88 Å and 4 Se (2 at 2.91 and 2 at 2.92 Å)", "Ga": "6 Y (4 at 2.88 and 2 at 2.91 Å) [octahedron]", "Se": "6 Y (2 at 2.91, 2 at 2.92 and 2 at 2.94 Å) [SeY₆ octahedron, angles 86 to 93°]"}, "lowest_mixture_of_other_formulas": [{"formula": "Y5GaSe4", "space_group": "I4/m", "share_of_atoms": 0.556, "formation_energy_eV_per_atom": -1.832, "structure_is_from": "Alexandria"}, {"formula": "Y2GaSe", "space_group": "Cmcm", "share_of_atoms": 0.444, "formation_energy_eV_per_atom": -1.439, "structure_is_from": "Alexandria"}], "energy_above_that_mixture_meV_per_atom": 2}, "structure": {"cell": {"a": 4.021, "b": 5.82, "c": 12.647}, "sites": [["Y", "2a", 0, 0, 0], ["Y", "4i", 0, 0, 0.3369], ["Ga", "2d", 0.5, 0, 0.5], ["Se", "4j", 0.5, 0, 0.1695]], "relaxed_in": "r²SCAN", "before_relaxation": {"source": "a calculated one from the Alexandria database", "space_group": "Immm", "cell": {"a": 4.013, "b": 5.833, "c": 12.708}, "sites": [["Y", "2a", 0, 0, 0], ["Y", "4i", 0, 0, 0.3345], ["Ga", "2d", 0.5, 0, 0.5], ["Se", "4j", 0.5, 0, 0.1683]]}}, "notes_on_the_results": {"notes": ["Through its 4 Se, Y1 shares edges with 4 Y, and corners with 12 Y (Y–Se–Y 89 to 180°). Through its 4 Se, Y2 shares edges with 5 Y, and corners with 10 Y (Y–Se–Y 87 to 180°). That count leaves out Ga.", "The relaxed crystal is itself among the listed phases, one from Alexandria.", "No lower state came from starting with parallel or opposed spins.", "Its electrons could fill whole bands, but these overlap the next by at least 1.17 eV."]}, "run_times": {"relaxation_and_ground_state": ["The learned potential PET-MAD, first guess at the structure, which DFT may not use (6 atoms): 12 s on 4 vCPUs (AMD EPYC).", "r²SCAN single point, 11 runs: from 5 s (6 atoms, 240 k-points, light settings) to 39 s (6 atoms, 240 k-points, spin-polarised, light settings) on 4 vCPUs, summing to 3.0 min.", "r²SCAN single point (12 atoms, 144 k-points, spin-polarised, light settings): 11 s on 16 vCPUs (AMD EPYC).", "r²SCAN relaxation (6 atoms, 320 k-points, 5 steps): 11 s on 4 vCPUs (AMD EPYC 9R45).", "r²SCAN single point with band energies (6 atoms, 320 k-points, bands at 249 k-points): 5 s on 16 vCPUs (AMD EPYC).", "Together these used 18 vCPU-minutes."]}}